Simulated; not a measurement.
{"formula": "FeCo6Ge", "space_group": "P-6m2", "property": "plasma frequency and Fermi velocity", "method": {"name": "r²SCAN", "program": "The DFT code and BoltzTraP2 26.3.1", "known_error": "In our tests on 28 metals, its plasma frequencies missed the measured ones by 13% in the median and were mostly too high, most of all in the magnets Fe and FeSn, at 1.7 and 2.6 times the measured."}, "notes": ["BoltzTraP2 interpolated the bands from 444 irreducible k-points. The sums over the Fermi surface are at 300 K, without spin–orbit coupling. The plasma frequency is Drude's, unscreened. All electrons are taken to have one mean free path λ, which isn't calculated. Correlations that make electrons heavier are left out.", "These are the figures of the magnetic order that is given, and can change much with that order.", "The remaining notes are on the crystal's structure and ground state.", "r²SCAN puts the magnetic metals Cr, Fe and Co too low in energy beside many of their compounds, so one that has been made can seem unstable, most of all where that element is among its competing phases.", "r²SCAN can give a metal moments that are too large, or that the real one lacks, and can choose the wrong order."], "values": {"plasma_frequency_eV": 4.58, "rms_fermi_velocity_1e5_m_per_s": 2.95, "resistivity_times_mean_free_path_1e-16_ohm_m2": 10.9, "lowest_plasma_frequency_eV": 4.3, "highest_plasma_frequency_eV": 5.1, "resistivity_times_mean_free_path_along_best_axis_1e-16_ohm_m2": 8.84, "resistivity_times_mean_free_path_along_worst_axis_1e-16_ohm_m2": 12.3, "spin_polarisation_of_current_percent": 73}, "structure": {"cell": {"a": 5.008, "c": 4.107}, "sites": [["Fe", "1a", 0, 0, 0], ["Co", "3j", 0.5011, 0.4989, 0], ["Co", "3k", 0.833, 0.167, 0.5], ["Ge", "1d", "1/3", "2/3", 0.5]], "relaxed_in": "r²SCAN", "starting_structure": "a calculated one from the Alexandria database"}, "ground_state": {"method": "r²SCAN", "program": "dft", "energy_above_hull_meV_per_atom": 158, "magnetic_order": "ferromagnetic"}, "notes_on_the_results": {"notes": ["The plasma frequency is 4.30 eV in the ab plane and 5.10 along c, with a root mean square of 4.58.", "The resistivity times λ is 12.3 × 10⁻¹⁶ Ω m² in the ab plane and 8.84 along c, with a harmonic mean of 10.9.", "The mean plasma frequency is 4.26 eV for the majority spin and 1.67 eV for the minority spin, which add in squares. In these sums the two spins have 0.15 and 0.88 states per eV and atom, with root-mean-square velocities of 7.26 and 1.16 × 10⁵ m/s. With one relaxation time, the current's spin polarisation is 73%, in favour of the majority spin."]}, "run_times": {"this_property": ["r²SCAN single point with band energies, 5 runs (8 atoms, 1,200 k-points, spin-polarised): from 22 s (bands at 72 k-points) to 34 s (bands at 444 k-points) on 16 vCPUs (AMD EPYC), summing to 2.5 min.", "BoltzTraP2, band interpolation and Boltzmann transport, 3 runs (8 atoms): from 26 s (15 bands, 189 irreducible k-points) to 39 s (15 bands, 444 irreducible k-points) on 4 vCPUs (Intel Xeon), summing to 94 s.", "Together these used 46 vCPU-minutes."]}}